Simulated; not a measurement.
{"formula": "Rb2NpPuSe4", "space_group": "P2/m", "property": "effective masses", "method": {"name": "r²SCAN+rVV10 without spin–orbit coupling or phonons, as the bare bands' conductivity masses, averaged over each edge's carriers at 300 K", "program": "The DFT code and BoltzTraP2 26.3.1", "known_error": "We have no test on magnets or on bands as narrow as its electrons', whose masses depend strongly on the functional, and whose real carriers often hop as small polarons."}, "notes": ["A carrier's mass is the harmonic mean over directions.", "The distance to the next band is the least at one k-point, among the states within 0.1 eV of the edge.", "A density-of-states mass is that of one band with both spins which would hold as many carriers.", "The moments are held in their order, which a real crystal may have lost at 300 K. Another order, even of nearly the same energy, can halve or double a heavy mass.", "Values are capped at 50 mₑ. A heavier mass is only rough, and the interpolation's noise can make it far too light.", "In reality an actinide's 5f bands are much changed by spin–orbit coupling and by correlation, which are left out, so the figures for any edge that is made of them are only a rough guide.", "Coordinates of k are in the reciprocal axes of the conventional cell.", "The remaining notes are on the crystal's structure and ground state.", "A partly filled 5f shell has several states in r²SCAN, and a calculation can end in one that is up to 0.1 eV per atom above the lowest, with another gap and another ranking of the magnetic orders.", "The ground state's moments on neptunium and plutonium are the spins alone, without the orbital moments that spin–orbit coupling brings. The real moments on neptunium and plutonium, and their order, may be quite different, or they may vanish.", "r²SCAN puts the filled 5f levels of neptunium and plutonium too high and the empty ones too low, so the real gap may be much wider than r²SCAN's.", "With spin–orbit coupling a gap in r²SCAN+rVV10 is usually too narrow, so it needn't be nearer the real one than the gap without.", "r²SCAN+rVV10 can choose the wrong magnetic order, or give one to a crystal that really has none."], "caution": "Some of these results are doubtful; see the notes after them.", "values": {"electron_mass_mₑ": 9.2, "electron_masses_by_direction_mₑ": {"along b": 3.4, "at 8° from the normal to the bc plane": 44, "at 8° from c": "over 50"}, "electron_density_of_states_mass_mₑ": 6.9, "effective_density_of_conduction_states_at_300_K_per_cm3": 4.6e+20, "conduction_bottom_at": "zone-boundary point k = (0, 0.5, 0.5)", "distance_to_the_next_conduction_band_of_its_spin_eV": 0.1, "distance_to_the_conduction_bottom_of_the_other_spin_eV": 0.98, "hole_mass_mₑ": 0.93, "hole_masses_by_direction_mₑ": {"along b": 0.35, "at 7° from a": 3.1, "at 7° from the normal to the ab plane": 18}, "hole_density_of_states_mass_mₑ": 1.2, "effective_density_of_valence_states_at_300_K_per_cm3": 3.1e+19, "valence_top_at": "Γ", "distance_to_the_next_valence_band_of_its_spin_eV": 0.3, "distance_to_the_valence_top_of_the_other_spin_eV": 1.74}, "structure": {"cell": {"a": 7.46, "b": 4.345, "c": 8.261, "beta": 107.7}, "sites": [["Rb", "1a", 0, 0, 0], ["Rb", "1e", 0.5, 0.5, 0], ["Np", "1f", 0, 0.5, 0.5], ["Pu", "1g", 0.5, 0, 0.5], ["Se", "2m", 0.2339, 0, 0.7006], ["Se", "2n", 0.2674, 0.5, 0.3002]], "relaxed_in": "r²SCAN+rVV10", "starting_structure": "a calculated one from the Alexandria database"}, "ground_state": {"method": "r²SCAN+rVV10", "program": "dft", "energy_above_hull_meV_per_atom": 0, "magnetic_order": "ferromagnetic"}, "notes_on_the_results": {"notes": ["Spin–orbit coupling, which is left out, takes much of r²SCAN+rVV10's gap, so the real masses may be far from these, and even several times lighter.", "Electrons, whose edge lies at the zone-boundary point k = (0, 0.5, 0.5): 3.39 mₑ along b, 44.2 at 8° from the normal to the bc plane and 140 at 8° from c, with a harmonic mean of 9.24. Their density-of-states mass, that of one band with both spins which would hold as many carriers as all their valleys do, is 6.94 mₑ. At the edge's own wavevector, the next band of its spin lies 0.11 eV higher. Among the states within 0.1 eV of the edge, that vertical distance falls to about 0.10 eV. The other spin's edge lies about 0.98 eV higher.", "HSE06 puts the conduction bottom at zone-boundary point k = (0.5, 0.5, −0.5), so the electrons' masses may differ from these.", "The gap of these bands, 0.31 eV, is well under HSE06's, 1.58, so their edges may be other states than the real ones, or have other shapes.", "The remaining notes are on the crystal's structure and ground state.", "The gap depends on the magnetic order: on the k-points of the final runs in r²SCAN+rVV10, an order with opposed spins at +15.1 meV per Np or Pu atom has a gap about 0.5 eV wider than the given order's."]}, "run_times": {"this_property": ["r²SCAN+rVV10 single point with band energies, 6 runs (8 atoms, 160 k-points, spin-polarised): from 2.2 min (bands at 106 k-points) to 5.9 min (bands at 295 k-points) on 16 vCPUs, summing to 20 min.", "BoltzTraP2, band interpolation and Boltzmann transport (8 atoms, 7 bands, 683 irreducible k-points): 48 s on 4 vCPUs (AMD EPYC).", "Together these used 5.3 vCPU-hours."]}}